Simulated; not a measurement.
{"property": "binding of a point defect to a dislocation", "host": "BAs", "host_structure": "zinc-blende", "dislocation": "90° Shockley partial", "burgers_vector": "1/6⟨112⟩, 1.95 Å long", "line": "⟨110⟩", "glide_plane": "{111}", "core": "As core", "form": "glide set, with the double-period reconstruction", "defect": "O in place of As", "series": ["Substitutes for As, and its vacancy, at the 90° Shockley partial (As core; double period) in BAs, by defect", "O in place of As at the dislocations of BAs, by dislocation"], "definition": "The defect's energy in the perfect crystal less that at its best place found at the core, each over the same cell without it, so that a positive value means attraction. The defect is defined by the atoms added and removed, and may take any shape. The main value has the Fermi level 15% of the way up each method's own gap, which is about as near to the middle as the clean cores stay neutral in both r²SCAN and HSE06, and on each side the charge that HSE06 makes stable there, among those found. The cores' own bands keep their filling.", "cell": "A periodic cell of 576 atoms, 13.5 Å long along the line, has two straight dislocations of opposite sign, joined by a ribbon of intrinsic stacking fault. Each lies 17 Å from the nearest other, and the cell was strained to cancel its mean stress, except along the line. The two cores are chemically unlike, and can carry opposite charges, which shifts each one's electrostatic potential. One dislocation takes the defect.", "method": "Plane-wave PAW DFT in our DFT code, at 0 K, with no vibrations or spin–orbit coupling. Every run has a cutoff of 330 eV (the middle of its fade, and below the program's default for many elements), with our DFT code's larger frozen core for As, and Gaussian smearing of 0.01 eV. r²SCAN relaxed the structures, at its own lattice. The values in HSE06 and a dielectric-dependent r²SCAN hybrid (10.7% exact exchange, which is 1/ε∞ in r²SCAN) are single points on those. Each supercell's energy follows our DFT code's search for lower electronic states, magnetic ones included. The reference is a perfect supercell of 576 atoms with the same length along the line. Forces are under 0.02 eV/Å, at the k-point (¼, ¼, ¼). Charged cells have Kumagai and Oba's correction, with r²SCAN's static permittivity (a mean of 9.4), and the two cells are aligned by the potential at the atoms farthest from the cores. A charge counts only where our own test finds its carriers bound to the defect, and not spread through the cell or along a core. A carrier that only a hybrid's own relaxation would trap is missed.", "search": "At the core the learned potential PET-MAD made 64 relaxations, from unlike sites and from random leaps. At each charge of the main search another learned potential relaxed 44 starts. DFT relaxed 21 structures: the lowest of those and some sites picked for their strain or bonding, and at other charges its own lowest and some with a bond opened. The perfect crystal was searched likewise, with 6 in DFT.", "known_errors": "This kind of calculation missed its small check against measurements. In Si, r²SCAN binds neutral O 44% and neutral B 90% more strongly than measured, and neutral Au 53% more weakly, though measurements average over sites. A weaker check of sites, mostly against images of nitride alloys, passed with 9 of 10: in eight cases in GaN, AlN and diamond (four from one experiment) r²SCAN puts the solute on the observed side of the core, as its size alone would, and in GaN it picks the dislocation that gathers more Al, but not the one that gathers more Mg. Binding energies in other hosts, and the charge levels, are unchecked. In 15 repeats, a cell with 1.8 times the atoms changed r²SCAN's binding by 0.025 eV (3%) on average, and by up to 0.08 eV (20%) for a charged dopant in GaAs. In 5, a longer line changed it by 0.016 eV (1%) on average. In 29 random cases, two searches from different seeds, one twice as wide and neither with exchanges of atoms, gave main values within 0.05 eV in 25. For a vacancy and an interstitial in SiC they differed by 0.6 and 0.7 eV (19 and 66%). In 6 cases the energy at some charge differed by over 0.1 eV, so the other charges and the levels are less sure. On 67 bindings in 14 semiconductors, r²SCAN in VASP differed by 0.024 eV (2%) on average, and at most by 0.18 eV (43%), for Cu in InP. That leaves out five in which VASP ended in another spin state, and those in which it gave no value. In 58 tests of r²SCAN, PBEsol and RPBE on small cells, these settings gave forces within 0.5% of those at 600 eV with the default cores.", "doubts": ["A charged defect's binding here includes the electrostatic potential of a charged line, which depends on the distance to the other core, and in a real crystal on its screening."], "charge": {"at_the_core": -1, "in_the_perfect_crystal": 1}, "binding_energy_eV": {"r²SCAN": 3.25, "HSE06": 2.89, "dielectric-dependent r²SCAN hybrid": 2.96}, "agreement": "All find attraction. They span 0.36 eV, or 12% of their mean size.", "by_charge": {"+1": {"r²SCAN at the core": "leaves holes in a band", "r²SCAN in the perfect crystal": "2 B at 1.47 Å, 0.0 μB"}, "0": {"r²SCAN at the core": "leaves holes in a band", "r²SCAN in the perfect crystal": "2 B at 1.45 Å, 1.0 μB"}, "−1": {"r²SCAN at the core": "2 B at 1.42–1.45 Å, 0.0 μB", "r²SCAN in the perfect crystal": "2 B at 1.42 Å, 0.0 μB", "binding_eV": {"r²SCAN": 3.58, "HSE06": 3.76}}, "−2": {"r²SCAN at the core": "2 B at 1.42–1.44 Å, 1.0 μB, but not stable while the clean core is neutral, so the core itself may hold these carriers", "r²SCAN in the perfect crystal": "not calculated"}, "−3": {"r²SCAN at the core": "2 B at 1.42–1.45 Å, 0.0 μB, but not stable while the clean core is neutral, so the core itself may hold these carriers", "r²SCAN in the perfect crystal": "not calculated"}}, "charge_levels": {"about": "Transitions between the charges that count, in eV above the perfect crystal's valence edge, so with no shallow, hydrogen-like ones. HSE06 has only the charges that r²SCAN makes stable, or nearly so, in or near its gap, at the core or in the crystal. The core's are given only within the window in which the clean core stays neutral, as judged by the clean array's bands and by opening a bond to trap two carriers. Here it's narrowed by a deeper trap, which separate runs found by relaxing a guest's charged form without the guest.", "r²SCAN": {"crystal's_gap": 1.4, "in_the_perfect_crystal": {"+1/0": 0.07, "0/−1": 0.67}, "window": [0.11, 0.23], "at_the_core": "none found", "binding_eV_with_the_Fermi_level_at_the_window's_ends": [3.01, 3.13]}, "HSE06": {"crystal's_gap": 1.84, "in_the_perfect_crystal": {"+1/0": 0.44, "0/−1": 0.98}, "window": [0.13, 0.6], "at_the_core": "none found", "binding_eV_with_the_Fermi_level_at_the_window's_ends": [2.59, 3.38]}}, "structures_in_r²SCAN": {"about": "Of the main states. Atoms are given in Å from the guest, with z along the line, and at the core y normal to {111}. The crystal's nearest neighbours are 2.07 Å apart. A Löwdin charge depends on its basis, and suits only a comparison of the two places.", "clean_core": {"period_ang": 6.77, "in_6.77_ang_of_line": {"rings_of_3_4_5_or_7_atoms": {"5": 4, "7": 8}, "atoms_without_their_four_usual_neighbours": {"As bonded to 1 As and 3 B": 4}}, "shortest_and_longest_bonds_ang": {"B–As": [2.02, 2.24], "As–As": [2.54, 2.55]}, "least_and_greatest_bond_angle_deg": [94, 134]}, "at_the_core": {"ang_from_the_core's_middle": 1.2, "side": "the extra half-plane's (compressed)", "clean_site's_Voronoi_volume_percent_over_the_crystal's": 10.3, "clean_site's_neighbours": {"As": 1, "B": 3}, "electron's_potential_energy_at_the_clean_site_over_the_far_atoms'_eV": -0.87, "nearest_atoms": "2 B at 1.42–1.45 Å", "ang_off_its_site": 0.87, "host_atoms_that_moved_over_0.3_bonds": 0, "Lowdin_charge_e": -0.43, "moment_added_to_the_cell_muB": 0.0, "charge_correction_eV": 0.08, "atoms": ["O 0.00 0.00 0.00", "B -0.51 0.82 -1.05", "B -0.01 -1.44 0.22", "B 0.46 1.20 2.41", "As 0.38 0.27 -2.79", "As -2.54 0.45 -1.32", "As 0.98 -2.42 -1.34", "As -1.87 -2.30 0.32", "As 2.63 0.33 -1.56", "As 0.90 -2.25 1.99", "As 2.46 0.47 1.94", "As -2.38 0.44 2.06", "As -0.05 3.06 -1.22", "B 0.09 -1.72 -3.03", "B -2.79 -1.60 -1.35", "B 3.32 1.19 0.24", "B -3.38 1.19 0.39", "B 2.87 -1.69 -1.40"]}, "in_the_perfect_crystal": {"nearest_atoms": "2 B at 1.47 Å", "ang_off_its_site": 0.57, "host_atoms_that_moved_over_0.3_bonds": 0, "Lowdin_charge_e": -0.43, "moment_added_to_the_cell_muB": 0.0, "charge_correction_eV": 0.09, "atoms": ["O 0.00 0.00 0.00", "B 1.28 0.73 0.00", "B -0.26 -1.45 0.00", "B -1.61 1.14 1.98", "B -1.61 1.14 -1.98", "As 0.55 -2.41 1.69", "As 0.55 -2.41 -1.70", "As 2.45 0.29 1.69", "As 2.45 0.29 -1.69", "As 1.40 2.96 0.00", "As -2.32 -2.30 0.00", "As -0.45 0.32 3.40", "As -0.45 0.32 -3.41", "B 2.50 -1.77 1.72", "B 2.50 -1.77 -1.72"]}}, "run_times": ["r²SCAN relaxation of the host alone in the dipole's cell, with a search for lower electronic states, in our DFT code (576 atoms): 20 s on one H100.", "a search of a defect's sites and shapes, with the learned potential PET-MAD, 2 runs (576 atoms): 322 to 353 s each on 16 vCPUs (Intel Xeon).", "r²SCAN relaxation of the defect in the dipole's cell, with a search for lower electronic states, in our DFT code, 21 runs (576 atoms): 24 to 114 s each on one H100.", "relaxations with a learned potential, and not DFT, 9 runs (576 atoms): 4 to 12 s each on one shared H100.", "r²SCAN relaxation of the host after the guest has left, in the dipole's cell, with a search for lower electronic states, in our DFT code, 3 runs (576 atoms): 29 to 33 s each on one H100.", "HSE06 single point of the defect in the dipole's cell, with a search for lower electronic states, in our DFT code, 3 runs (576 atoms): 39 to 52 s each on one H100.", "HSE06 single point of the host alone in the dipole's cell, with a search for lower electronic states, in our DFT code (576 atoms): 34 s on one H100.", "r²SCAN relaxation of carriers that the clean core traps, in the dipole's cell, with a search for lower electronic states, in our DFT code, 2 runs (576 atoms): 22 s each on one H100.", "HSE06 single point of carriers that the clean core traps, in the dipole's cell, with a search for lower electronic states, in our DFT code (576 atoms): 34 s on one H100.", "dielectric-dependent r²SCAN hybrid single point of the defect in the dipole's cell, with a search for lower electronic states, in our DFT code (576 atoms): 57 s on one H100.", "dielectric-dependent r²SCAN hybrid single point of the host alone in the dipole's cell, with a search for lower electronic states, in our DFT code (576 atoms): 42 s on one H100.", "r²SCAN relaxation of the host alone in the perfect supercell, with a search for lower electronic states, in our DFT code (576 atoms): 20 s on one H100.", "r²SCAN relaxation of the defect in the perfect supercell, with a search for lower electronic states, in our DFT code, 6 runs (576 atoms): 27 to 70 s each on one H100.", "HSE06 single point of the defect in the perfect supercell, with a search for lower electronic states, in our DFT code, 3 runs (576 atoms): 36 to 50 s each on one H100.", "HSE06 single point of the host alone in the perfect supercell, with a search for lower electronic states, in our DFT code (576 atoms): 38 s on one H100.", "dielectric-dependent r²SCAN hybrid single point of the defect in the perfect supercell, with a search for lower electronic states, in our DFT code (576 atoms): 45 s on one H100.", "dielectric-dependent r²SCAN hybrid single point of the host alone in the perfect supercell, with a search for lower electronic states, in our DFT code (576 atoms): 47 s on one H100."]}